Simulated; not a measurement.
{"formula": "Pd8Si2Te", "space_group": "C2/m", "property": "plasma frequency and Fermi velocity", "method": {"name": "r²SCAN", "program": "The DFT code and BoltzTraP2 26.3.1", "known_error": "In our tests on 28 metals, its plasma frequencies missed the measured ones by 13% in the median and were mostly too high, most of all in the magnets Fe and FeSn, at 1.7 and 2.6 times the measured."}, "notes": ["BoltzTraP2 interpolated the bands from 2684 irreducible k-points. The sums over the Fermi surface are at 300 K, without spin–orbit coupling. The plasma frequency is Drude's, unscreened. All electrons are taken to have one mean free path λ, which isn't calculated. Correlations that make electrons heavier are left out."], "values": {"plasma_frequency_eV": 4.48, "rms_fermi_velocity_1e5_m_per_s": 6.11, "resistivity_times_mean_free_path_1e-16_ohm_m2": 15.7, "lowest_plasma_frequency_eV": 3.74, "highest_plasma_frequency_eV": 4.88, "resistivity_times_mean_free_path_along_best_axis_1e-16_ohm_m2": 14.2, "resistivity_times_mean_free_path_along_worst_axis_1e-16_ohm_m2": 20.1}, "structure": {"cell": {"a": 15.013, "b": 3.898, "c": 6.204, "beta": 110.23}, "sites": [["Pd", "4i", 0.0953, 0, 0.4707], ["Pd", "4i", 0.1775, 0, 0.9564], ["Pd", "4i", 0.2966, 0, 0.682], ["Pd", "4i", 0.4607, 0, 0.2541], ["Si", "4i", 0.3114, 0, 0.3096], ["Te", "2a", 0, 0, 0]], "relaxed_in": "r²SCAN", "starting_structure": "a calculated one from the Alexandria database"}, "ground_state": {"method": "r²SCAN", "program": "dft", "energy_above_hull_meV_per_atom": 16, "magnetic_order": "none"}, "notes_on_the_results": {"notes": ["The plasma frequency is 4.88 eV along b, 4.74 at 7° from c and 3.74 at 7° from the normal to the bc plane, with a root mean square of 4.48. On their own k-mesh, these sums have 0.32 states per eV and atom at the Fermi level.", "The resistivity times λ is 14.2 × 10⁻¹⁶ Ω m² along c, 14.2 along b and 20.1 normal to the bc plane, with a harmonic mean of 15.7."]}, "run_times": {"this_property": ["r²SCAN single point with band energies, 9 runs (11 atoms, 288 k-points): from 12 s (bands at 128 k-points) to 30 s (bands at 894 k-points) on 16 vCPUs (AMD EPYC), summing to 3.6 min.", "BoltzTraP2, band interpolation and Boltzmann transport, 4 runs (11 atoms): from 6 s (4 bands, 128 irreducible k-points) to 62 s (5 bands, 2,684 irreducible k-points) on 4 vCPUs (AMD EPYC), summing to 87 s.", "Together these used 63 vCPU-minutes."]}}